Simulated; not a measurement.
{"film": "amorphous In–Zn oxide (In:Zn = 1:3)", "defect": "an oxygen vacancy", "method": "Plane-wave PAW DFT in VASP 6.6.1, with the potentials In_d, Ga_d_GW, Zn, O and H, at 450 eV, in a periodic amorphous cell of about 72 metal atoms, made self-consistent at the one k-point (¼, ¼, ¼). Each run begins with a rough one in PBEsol, which in a charged cell gives a BRMIX warning, as it starts from neutral atoms. Every run is a single point at a structure that r²SCAN relaxed in our DFT code, in a cell that a learned potential had quenched. A defect's structure is a minimum from a search about one site. It needn't be the lowest there, nor its charge the stable one. The cell has one defect for about 100 O, and a uniform background cancels any charge. Its O are matched to the perfect film's by the least movement, which also names any vacant site, and a distance from the defect is from the nearest of that site and its H. r²SCAN and LAK are meta-GGAs, and HSE06 is a screened hybrid. A quadrupole coupling, as NMR sees it, is C_Q = eQV_zz/h, where V_zz is the largest principal value in size of the electric field gradient at the nucleus, with the atoms at rest and no spin. η is that tensor's asymmetry, from 0 to 1, and near 1 the sign of C_Q means little. Q is 2.85783 for ²H, −25.58 for ¹⁷O, 772 for ¹¹⁵In, 107 for ⁷¹Ga and 122 for ⁶⁷Zn, in mb (Pyykkö, Mol. Phys. 116, 1328, 2018), the last good to 8%. The cores are frozen, so their polarisation is left out. The atoms described are any H, any hydroxyl's O, the nearest metal to any H on metal and, where electrons are trapped, the nearby metal or pair of metals whose spheres gain most s electrons in r²SCAN. Beside an H, those must also match the metals that hold the electrons in our DFT code. If that leaves no O or no metal, the most changed one is added, which is that within 4 Å whose 1s level the defect moves most, up or down. In, Ga and Zn count as bonded to O within 2.65, 2.35 and 2.5 Å, and to H within 2.45, 2.2 and 2.25, and H to O within 1.3. Sites with no such form, which can be most of them, give no value. Two sites that lead to one form count once, and a quantity is over those that have it in all its methods.", "film's_making": "The film is modelled by 7 cubic, periodic and stoichiometric cells of 153 atoms, with no surface and no hydrogen of their own. A learned potential cooled each from a melt, at 30 K/ps from 1,900 to 700 K, at no pressure. Most compositions were cooled more slowly, but those like this one then tend to crystallise. 3 more of this film's cells were dropped for beginning to crystallise. r²SCAN relaxed the cells to zero pressure, though a cube keeps a shear stress of about 1 GPa, and aged them: it put a vacancy (neutral, and +2) or a proton at each O, or a hydride beside each metal atom, relaxed, undid that and relaxed again, and kept any form that was over 0.04 eV lower with no O–O or metal–metal bond. A wider search can still find lower ones. A sputtered or ALD film isn't made so, and its structure may differ.", "known_errors": "Against PySCF's r²SCAN with all electrons in 11 small molecules, the gradients at In, Ga and Zn were on average 10 to 12% too small with the usual potentials, and 2 to 4% with semicore ones, which free the next s and p shells. With either they were about 4% too small at O, and 3% too large at H. In four cells of amorphous InGaZnO₄, semicore potentials raised In's by 10%, Ga's by 9% and Zn's by 4%. No value here is corrected for that. In five defects' cells with the usual potentials, a cutoff of 600 eV or four k-points moved an element's in r²SCAN by under 1% on average. No larger cell was tried, and no second code has repeated a film.", "lab_check": "Against seven measured couplings of Zn, Ga and O in crystalline oxides and hydroxides, r²SCAN's median miss was 20%, which misses our bar of 15%, LAK's 20% and HSE06's 18%. r²SCAN's were 20 to 26% too small at three Ga, 43% at the one Zn, and up to 17% too large at three O. With semicore potentials, which we tried afterwards, its median miss was 18%. We found none at In or H, or in a film.", "summary_of": "Quadrupole couplings", "density_g/cm³": 6.03, "cells": 7, "the size of ¹¹⁵In's C_Q at a metal with a share of the trapped electrons at charge 0, in MHz": {"values": 22, "how_many_of_those_are_of_a_form_that": {"is shallow in r²SCAN, and may ionise in a larger cell": 15, "leaves a lasting rearrangement of the film": 5}, "mean": {"r²SCAN": 210, "LAK": 219, "HSE06": 227}, "standard_deviation": {"r²SCAN": 51, "LAK": 53, "HSE06": 55}, "least": {"r²SCAN": 109, "LAK": 117, "HSE06": 117}, "most": {"r²SCAN": 295, "LAK": 298, "HSE06": 311}, "mean_by_the_atom's_neighbours,_or_for_a_hydroxyl's_H_by_its_O's": {"3 O (3 values)": {"r²SCAN": 262, "LAK": 275, "HSE06": 284}, "4 O (14 values)": {"r²SCAN": 199, "LAK": 207, "HSE06": 215}, "5 O (5 values)": {"r²SCAN": 210, "LAK": 217, "HSE06": 225}}}, "the size of ¹⁷O's C_Q at the most changed O within 4 Å at charge +2, in MHz": {"values": 34, "how_many_of_those_are_of_a_form_that": {"leaves a lasting rearrangement of the film": 11, "lies over another that a wider search found at its site": 8}, "mean": {"r²SCAN": 2.71, "LAK": 2.57, "HSE06": 2.83}, "standard_deviation": {"r²SCAN": 0.8, "LAK": 0.76, "HSE06": 0.83}, "least": {"r²SCAN": 1.31, "LAK": 1.19, "HSE06": 1.34}, "most": {"r²SCAN": 4.96, "LAK": 4.58, "HSE06": 5.22}, "mean_by_the_atom's_neighbours,_or_for_a_hydroxyl's_H_by_its_O's": {"In2Zn2 (8 values)": {"r²SCAN": 2.64, "LAK": 2.5, "HSE06": 2.81}, "InZn3 (14 values)": {"r²SCAN": 2.38, "LAK": 2.26, "HSE06": 2.48}, "Zn4 (8 values)": {"r²SCAN": 3.01, "LAK": 2.88, "HSE06": 3.1}}}, "the size of ¹⁷O's C_Q at the most changed O within 4 Å at charge 0, in MHz": {"values": 27, "how_many_of_those_are_of_a_form_that": {"is shallow in r²SCAN, and may ionise in a larger cell": 15, "relaxes to another structure in HSE06": 1, "leaves a lasting rearrangement of the film": 7}, "mean": {"r²SCAN": 2.58, "LAK": 2.44, "HSE06": 2.7}, "standard_deviation": {"r²SCAN": 0.77, "LAK": 0.71, "HSE06": 0.82}, "least": {"r²SCAN": 0.86, "LAK": 0.77, "HSE06": 1.0}, "most": {"r²SCAN": 4.23, "LAK": 3.91, "HSE06": 4.41}, "mean_by_the_atom's_neighbours,_or_for_a_hydroxyl's_H_by_its_O's": {"In2Zn2 (3 values)": {"r²SCAN": 3.27, "LAK": 3.08, "HSE06": 3.37}, "In3Zn (4 values)": {"r²SCAN": 2.79, "LAK": 2.6, "HSE06": 2.94}, "InZn3 (11 values)": {"r²SCAN": 2.34, "LAK": 2.23, "HSE06": 2.46}, "Zn4 (7 values)": {"r²SCAN": 2.32, "LAK": 2.21, "HSE06": 2.38}}}, "the size of ⁶⁷Zn's C_Q at a metal with a share of the trapped electrons at charge 0, in MHz": {"values": 14, "how_many_of_those_are_of_a_form_that": {"relaxes to another structure in HSE06": 2, "leaves a lasting rearrangement of the film": 3, "is shallow in r²SCAN, and may ionise in a larger cell": 4}, "mean": {"r²SCAN": 20.4, "LAK": 21.1, "HSE06": 21.2}, "standard_deviation": {"r²SCAN": 11.6, "LAK": 11.9, "HSE06": 11.9}, "least": {"r²SCAN": 10.0, "LAK": 9.3, "HSE06": 9.5}}, "the size of ⁶⁷Zn's C_Q at the most changed metal within 4 Å at charge +2, in MHz": {"values": 31, "how_many_of_those_are_of_a_form_that": {"leaves a lasting rearrangement of the film": 9, "lies over another that a wider search found at its site": 8}, "mean": {"r²SCAN": 41.5, "LAK": 42.2, "HSE06": 42.2}, "standard_deviation": {"r²SCAN": 15.8, "LAK": 16.1, "HSE06": 16.0}, "least": {"r²SCAN": 14.5, "LAK": 14.8, "HSE06": 15.1}, "most": {"r²SCAN": 63.2, "LAK": 64.1, "HSE06": 63.8}, "mean_by_the_atom's_neighbours,_or_for_a_hydroxyl's_H_by_its_O's": {"3 O (18 values)": {"r²SCAN": 53.9, "LAK": 54.8, "HSE06": 54.8}, "4 O (13 values)": {"r²SCAN": 24.2, "LAK": 24.7, "HSE06": 24.8}}}}